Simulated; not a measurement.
{"formula": "Rh5Ir", "space_group": "Amm2", "property": "Mössbauer parameters", "of": {"nucleus": "193Ir"}, "method": {"name": "r²SCAN", "program": "dft", "known_error": "These runs use's own PAW data, which differ from the ground state's."}, "notes": ["Spin–orbit coupling is left out, which can move the gradients at and beside Ir. In our tests it moved some heavy elements' by next to nothing, and Bi's in Bi₂Se₃ by over half."], "caution": "The crystal's structure or ground state is in some doubt; see the notes after the results.", "structure": {"cell": {"a": 4.362, "b": 2.707, "c": 14.065}, "sites": [["Rh", "2a", 0, 0, 0], ["Rh", "2a", 0, 0, 0.3326], ["Rh", "2a", 0, 0, 0.6651], ["Rh", "2b", 0.5, 0, 0.111], ["Rh", "2b", 0.5, 0, 0.4428], ["Ir", "2b", 0.5, 0, 0.777]], "relaxed_in": "r²SCAN", "starting_structure": "a calculated one from the Alexandria database"}, "values": {"sites": {"Ir": {"isomer_shift_mm_per_s": 0.57, "quadrupole_splitting_mm_per_s": -0.56, "Vzz_1e21_V_per_m2": -3.39, "asymmetry": 0.68, "Vzz_axis": "along b (towards a neighbouring Ir)"}}}, "ground_state": {"method": "r²SCAN", "program": "dft", "energy_above_hull_meV_per_atom": 54, "magnetic_order": "none"}, "notes_on_the_results": {"notes": ["The parameters are for atoms at rest. Velocities are for the γ ray of 73 keV. The splitting has the sign of eQVzz, for the ground level's tabulated quadrupole moment Q of +751 mb (Stone, IAEA, INDC(NDS)-0833, 2021).", "By Löwdin's projections in the DFT code, Ir's d orbitals hold 7.82 electrons, and dxy + dx²−y² − (dxz + dyz)/2 − dz² is 0.00, with z along the axis of Vzz. These counts move charge from anions to cations, so they compare only between sites with like neighbours, and to about 0.03 electron. A positive imbalance makes Vzz more positive, but uneven p orbitals, which aren't counted, often outweigh it.", "The isomer shift is against Ir metal, from the density at the nucleus by a straight line that is fitted to the measured shifts of 7 sites. So few sites make the known error itself unsure, and five of them are complex ions, which we calculated in salts of our own choice.", "The remaining notes are on the crystal's structure and ground state.", "Another structure of this formula, one from Alexandria in space group Cmmm, lies 50 meV per atom below the crystal."]}, "run_times": {"this_property": ["r²SCAN single point with electric field gradients (6 atoms, 4,800 k-points): 3.7 min on 4 vCPUs (Intel Xeon).", "r²SCAN single point with electric field gradients on a coarser k-mesh as a check (6 atoms, 2,250 k-points): 41 s on 4 vCPUs (Intel Xeon).", "r²SCAN single point (6 atoms, 1,080 k-points): 61 s on 4 vCPUs (Intel Xeon).", "Together these used 22 vCPU-minutes."]}}